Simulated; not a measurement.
{"formula": "SrCaAg", "space_group": "Pnma", "property": "optical response and colour of a metal", "method": {"name": "r²SCAN", "program": "dft", "known_error": "In our tests on 21 metals, its reflectance near 633 nm missed the measured one by 4 percentage points in the median, but by 19 to 28 in copper, TiN and AuAl₂, and in an earlier test by 38 in VN."}, "notes": ["The spectrum is that of independent particles, without local fields or spin–orbit coupling. The free electrons' damping isn't calculated, but taken as 0.1 eV. The transitions between bands are smeared by 0.1 eV, and their lifetimes, which would smooth peaks and dips, are left out.", "A reflectance is a flat surface's at normal incidence, and the colour is that of its mirror reflection in daylight. They and ε are means over polarisations. The film is free-standing and has that mean ε, and the sunlight is AM1.5G. The sphere is far smaller than the wavelength, and a value for a range is a mean over photon energy.", "r²SCAN puts the filled d bands of Ag too high, so any transitions from them begin too low, in a true metal by some tenths of an eV.", "The lowest plasmon is taken as the first energy at which ε₁ rises through zero with an ε₂ under 2, or under 5 if that zero is sharp. The strongest peak of energy loss can lie far higher."], "values": {"unscreened_plasma_energy_of_free_electrons_eV": 3.04, "least_unscreened_plasma_energy_over_polarisations_eV": 2.69, "polarisation_of_plasmon_and_onset": "along b", "lowest_plasmon_eV": 4.25, "interband_onset_eV": null, "width_of_clear_window_above_plasmon_eV": 0.0, "reflectance_percent": {"450 nm": 66, "550 nm": 74, "633 nm": 74, "650 nm": 75}, "permittivity_at_633_nm": {"ε1": -11, "ε2": 7.2}, "interband_ε2": {"0.5 eV": 63, "0.75 eV": 41, "1 eV": 29, "1.25 eV": 24, "1.5 eV": 17, "2 eV": 6.6, "3 eV": 2.3, "5 eV": 2.6}, "plasmonic_quality_−ε1/ε2_at_633_nm": 1.5, "colour_CIELAB": {"L*": 89, "a*": -2, "b*": 6, "C*": 7}, "sunlight_absorbed_by_an_opaque_piece_percent": 29, "daylight_through_a_10_nm_film_percent": 53, "width_of_hyperbolic_range_eV": 0.0, "absorption_of_a_small_sphere_in_water_um2_per_um3": {"400 to 700 nm": 61, "700 to 1350 nm": 5.2}, "mean_interband_ε2_from_800_to_2500_nm": 32}, "structure": {"cell": {"a": 8.467, "b": 4.805, "c": 10.013}, "sites": [["Sr", "4c", 0.0258, 0.25, 0.1727], ["Ca", "4c", 0.1438, 0.25, 0.5639], ["Ag", "4c", 0.2693, 0.25, 0.8727]], "relaxed_in": "r²SCAN", "starting_structure": "a guess, made by putting other elements into another crystal's structure, and relaxing or resizing it with learned potentials"}, "ground_state": {"method": "r²SCAN", "program": "dft", "energy_above_hull_meV_per_atom": 8, "magnetic_order": "none"}, "notes_on_the_results": {"notes": ["The free electrons' plasma energy is 3.04 eV (2.7 along a, 3.4 along b and 3.0 along c). The plasmon is given for light polarised along b, where the crystal conducts best. With the transitions between bands, the lowest plasmon lies at 4.25 eV, where that polarisation's ε₁ rises through zero and ε₂, with the free electrons' part, is 1.9. By axis, the lowest plasmons are: 4.39 eV along a, 4.25 eV along b and 4.26 eV along c.", "Up to 8 eV, the mean ε₂ of the transitions between bands has a local peak of 3.1 at 6.2 eV. For light polarised along b, the ε₂ of the transitions between bands is already over 1 at 0.3 eV, the lowest energy that is looked at, so no onset is given. It is over 1 at the plasmon, so no clear window, in which it would stay under 1, opens there.", "Between 0.5 and 5 eV, a small sphere of it in water absorbs with its most prominent peak at 2.80 eV, where its cross-section for each volume is 120 μm² per μm³ and ε is −2.7 + 1.8i for the polarisation that absorbs most. The sphere's plasmon needs ε₁ near −3.5 and a small ε₂.", "From 4.25 eV to 4.39 eV, ε₁ is negative for one polarisation and positive for another. But to count as hyperbolic it has to be larger in size than ε₂ in both, and no such range is 0.05 eV wide. Within that stretch it comes nearest at 4.31 eV, where ε is −0.14 + 1.6i along a, 0.16 + 1.9i along b and 0.06 + 1.6i along c."]}, "run_times": {"this_property": ["r²SCAN single point with independent-particle optics (12 atoms, 168 k-points, 84-point k-mesh for the optics, 228 bands, k·p interpolation between the k-points): 4.5 min on 4 vCPUs (Intel Xeon)."]}}